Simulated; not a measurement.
{"material": "amorphous SiO₂/largely crystalline HfO₂ with an oxide layer of 50% La and 50% Li", "family": "dipole layers between amorphous silica and largely crystalline hafnia", "design": {"dopant": "La", "codopant": "Li", "share": 50}, "added_cations_1e14_per_cm2": {"La": 3.63, "Li": 3.63}, "method": "Learned potentials made this structure. NEP89 quenched the two films, and PET-MAD relaxed them, and then, with every mass set to 25 u, melted the middle of the stack at 5000 K, held it at 3200 K for 4.5 ps, cooled it to 1400 K in 9 ps and then to 100 K, and relaxed it. r²SCAN at 500 eV (PAW, Γ point, dipole correction) then relaxed it for up to 12 steps, towards 0.12 eV/Å. Atoms tagged 0 stayed where the potentials put them, and those tagged 2 moved as one body. The undoped stacks' and crystalline oxides' values were calculated beforehand in the DFT code, with the same PAW files. A threshold shift is the vacuum step of a blank, which is the same stack with a layer of HfO₂, less this stack's.", "check_against_measurements": "This method missed its check: for six elements, differences between mean shifts were 0.32 V off, where 0.25 was allowed and predicting no change gives 0.44. That supports a large change's direction, and not its size. The other quantities are unchecked. No measured shift was compared for Li.", "limits": "There is no silicon channel, gate metal or fixed charge, and the layer was put at the interface by hand. The potentials have no explicit long-range electrostatics. PET-MAD's energies favour large dipoles more than r²SCAN's do, so it probably exaggerates differences between layers. The slab's free faces can set its gap. The melt's height is fixed by an assumed volume for each oxide, which the added thickness mostly repeats.", "note": "This is one small glass. Its step scatters from glass to glass by 0.6 to 1.2 V, depending on the layer, so only the mean of many is a prediction. A state's shares are as the DFT code divides it among the atoms, and another division would give other shares.", "zero_of_the_shifts": "The blank only adds HfO₂ to HfO₂, which should shift nothing, yet its vacuum step lies 0.26 ± 0.05 V from that of the stack with no layer, for an unknown cause. So the zero of these shifts is unsure by about that much, and those from the blank were mostly more negative than the measured ones.", "threshold_shift_of_all_cells_V": {"mean": -0.989, "standard_error": 0.079, "cells": 128, "mean_from_the_stack_with_no_layer": -0.724}, "r2SCAN": {"vacuum_step_hafnia_less_silica_eV": -2.779, "slab_gap_eV": 2.87, "highest_filled_state_shares": {"O": 0.95, "Si": 0.03, "Hf": 0.01, "Li": 0.0, "La": 0.01}, "lowest_empty_state_shares": {"O": 0.41, "Si": 0.0, "Hf": 0.59, "Li": 0.0, "La": 0.0}, "threshold_shift_V": 1.677, "largest_force_left_eV_per_angstrom": 0.112, "dopants": {"La": {"effective_coordination_number": 4.85, "oxygen_bond_angstrom": 2.396, "share_of_its_oxygens_on_Si": 0.62, "share_of_its_oxygens_on_Hf": 0.44}, "Li": {"effective_coordination_number": 3.18, "oxygen_bond_angstrom": 2.019, "share_of_its_oxygens_on_Si": 0.62, "share_of_its_oxygens_on_Hf": 0.62}}, "Si_O_Si_bridges": 40, "oxygens_on_one_Si": 16, "O_O_bonds": 0}, "structure_from_the_learned_potentials": {"cell_angstrom": [10.5, 10.5, 28.0], "elements": "O Si O Si O O Si Si O Si O Si O O O O Si O O O O Si Si O O O Si O O O O O Si O O O O Si O O O O Si O O Si Si Si O O O Si O O Si O O O O O O Si Si O O O O O Si Si Si Si O O O O O Hf O Hf O Hf O O O O Hf O O O Hf O O O Hf Hf O O O O O Hf O O O Hf O O O O O Hf Hf Hf Hf Hf Hf O O Hf O O O O Hf Hf O Hf O O Hf O Hf O O O O Hf Hf Hf O O O O O Li O La O O La O Li La La O Li Li O O", "tags": "1100011110000011101010000110011010101000100101000000110010011111111111001212111211112212122112111112212212221221121221222122121222221111221212111111111111111111", "positions_angstrom": [[1.379, 9.657, 12.24], [7.948, 8.989, 14.64], [5.775, 4.204, 5.268], [0.482, 7.724, 5.911], [7.397, 4.171, 7.278], [2.869, 3.892, 9.7], [6.425, 1.118, 10.183], [2.24, 8.274, 12.287], [7.511, 2.379, 13.56], [7.151, 4.893, 5.831], [1.87, 5.605, 8.146], [2.647, 4.184, 8.157], [4.549, 8.046, 6.169], [10.038, 4.964, 7.142], [7.02, 2.452, 9.359], [7.893, 4.763, 10.362], [5.792, 7.126, 9.612], [0.224, 9.252, 5.366], [7.316, 7.813, 9.631], [6.677, 8.81, 7.282], [5.057, 1.75, 10.667], [1.114, 0.074, 5.819], [10.056, 5.0, 5.511], [2.691, 8.866, 8.072], [0.391, 0.531, 7.187], [10.235, 3.484, 10.394], [3.982, 4.461, 14.559], [0.072, 7.45, 7.486], [1.223, 1.496, 5.038], [10.26, 5.941, 9.661], [1.432, 1.609, 11.024], [8.544, 4.627, 5.007], [3.184, 8.804, 9.64], [0.797, 4.043, 5.031], [3.246, 1.008, 12.757], [3.434, 2.932, 5.322], [6.706, 10.342, 9.253], [5.918, 7.465, 6.8], [4.088, 4.281, 7.421], [10.306, 6.548, 5.029], [1.463, 7.209, 13.225], [8.363, 1.619, 7.372], [0.286, 5.98, 8.167], [7.35, 0.844, 11.479], [2.669, 10.062, 5.872], [8.202, 1.125, 12.813], [9.507, 0.617, 7.995], [7.537, 9.067, 8.627], [5.611, 6.534, 8.092], [2.092, 7.518, 5.859], [8.942, 9.605, 8.1], [4.738, 3.371, 6.225], [3.692, 8.507, 12.889], [9.818, 1.064, 9.53], [7.131, 2.637, 7.762], [1.788, 3.089, 7.284], [9.806, 5.41, 12.103], [5.706, 2.26, 6.995], [6.842, 6.506, 5.863], [3.026, 5.807, 15.015], [4.729, 8.376, 9.682], [10.365, 1.936, 10.779], [1.531, 6.342, 14.591], [5.466, 6.186, 10.848], [0.557, 5.113, 14.328], [2.36, 7.754, 10.675], [1.161, 7.045, 16.017], [2.998, 10.27, 10.297], [2.296, 0.387, 11.668], [9.432, 4.894, 10.638], [1.808, 2.898, 5.647], [3.081, 8.616, 6.507], [3.124, 3.165, 14.895], [2.033, 8.976, 22.989], [9.05, 4.148, 19.317], [5.533, 8.974, 22.985], [6.876, 6.93, 17.763], [0.234, 8.463, 19.137], [5.341, 4.99, 15.363], [3.784, 2.576, 22.551], [2.27, 2.202, 18.725], [3.839, 3.326, 19.132], [9.678, 1.597, 12.232], [2.008, 9.855, 19.435], [3.786, 4.046, 21.16], [7.285, 4.044, 21.169], [5.526, 5.53, 17.304], [2.042, 6.533, 22.934], [5.379, 2.183, 19.074], [0.283, 4.049, 21.173], [7.282, 2.572, 22.556], [0.289, 9.56, 17.436], [6.414, 8.611, 14.439], [9.032, 6.532, 22.941], [3.716, 8.642, 18.74], [0.433, 3.421, 18.91], [1.795, 1.033, 15.782], [5.616, 9.033, 19.314], [2.022, 4.778, 19.392], [2.037, 3.724, 22.981], [7.287, 1.319, 20.97], [7.447, 8.093, 19.208], [3.791, 6.574, 20.975], [0.276, 1.323, 20.975], [0.736, 4.385, 17.209], [5.536, 5.163, 21.457], [0.281, 9.294, 21.176], [7.286, 6.572, 20.979], [7.071, 4.141, 17.309], [3.782, 9.294, 21.169], [9.031, 3.723, 22.989], [7.479, 2.737, 15.663], [2.229, 5.868, 17.462], [3.784, 7.825, 22.562], [1.804, 0.522, 17.651], [0.283, 7.827, 22.569], [9.033, 5.164, 21.465], [3.52, 9.946, 17.306], [5.534, 1.28, 22.921], [7.283, 7.824, 22.565], [3.782, 1.319, 20.97], [8.328, 9.388, 16.191], [7.285, 9.291, 21.171], [5.535, 6.53, 22.935], [9.046, 0.387, 17.301], [0.282, 2.576, 22.559], [5.579, 4.791, 19.359], [5.534, 10.408, 21.452], [0.285, 6.575, 20.984], [9.031, 8.975, 22.993], [2.032, 10.411, 21.458], [5.531, 3.722, 22.982], [8.947, 5.722, 13.837], [10.49, 1.678, 17.997], [8.355, 10.237, 13.648], [9.136, 1.553, 15.653], [2.031, 1.284, 22.926], [9.032, 10.412, 21.459], [7.112, 3.128, 19.043], [2.036, 5.165, 21.459], [3.737, 4.418, 17.467], [9.029, 1.281, 22.932], [1.865, 7.401, 18.717], [9.276, 7.202, 18.776], [8.779, 4.284, 15.209], [8.606, 5.566, 17.803], [4.351, 4.692, 13.007], [0.566, 2.94, 15.162], [8.856, 9.756, 19.275], [5.73, 1.886, 15.597], [4.026, 0.773, 14.845], [7.673, 1.698, 17.796], [2.179, 5.504, 10.429], [6.137, 3.956, 11.502], [5.356, 6.959, 13.264], [7.167, 5.53, 13.114], [3.349, 2.222, 10.208], [10.195, 8.282, 15.955], [8.962, 7.684, 14.433], [4.06, 7.001, 17.576]]}, "structure_after_r2SCAN": {"cell_angstrom": [10.5, 10.5, 28.0], "elements": "O Si O Si O O Si Si O Si O Si O O O O Si O O O O Si Si O O O Si O O O O O Si O O O O Si O O O O Si O O Si Si Si O O O Si O O Si O O O O O O Si Si O O O O O Si Si Si Si O O O O O Hf O Hf O Hf O O O O Hf O O O Hf O O O Hf Hf O O O O O Hf O O O Hf O O O O O Hf Hf Hf Hf Hf Hf O O Hf O O O O Hf Hf O Hf O O Hf O Hf O O O O Hf Hf Hf O O O O O Li O La O O La O Li La La O Li Li O O", "tags": "1100011110000011101010000110011010101000100101000000110010011111111111001212111211112212122112111112212212221221121221222122121222221111221212111111111111111111", "positions_angstrom": [[1.318, 9.656, 12.162], [7.904, 8.994, 14.597], [5.775, 4.204, 5.268], [0.482, 7.724, 5.911], [7.397, 4.171, 7.278], [2.884, 3.91, 9.703], [6.446, 1.104, 10.187], [2.202, 8.29, 12.271], [7.586, 2.35, 13.501], [7.151, 4.893, 5.831], [1.87, 5.605, 8.146], [2.647, 4.184, 8.157], [4.549, 8.046, 6.169], [10.038, 4.964, 7.142], [6.999, 2.449, 9.36], [7.878, 4.783, 10.303], [5.803, 7.143, 9.591], [0.224, 9.252, 5.366], [7.323, 7.815, 9.634], [6.677, 8.81, 7.282], [5.097, 1.724, 10.746], [1.114, 0.074, 5.819], [10.056, 5.0, 5.511], [2.691, 8.866, 8.072], [0.391, 0.531, 7.187], [10.206, 3.474, 10.357], [3.949, 4.49, 14.458], [0.072, 7.45, 7.486], [1.223, 1.496, 5.038], [10.259, 5.947, 9.662], [1.455, 1.615, 10.927], [8.544, 4.627, 5.007], [3.195, 8.798, 9.626], [0.797, 4.043, 5.031], [3.154, 1.015, 12.75], [3.434, 2.932, 5.322], [6.688, 10.337, 9.24], [5.918, 7.465, 6.8], [4.088, 4.281, 7.421], [10.306, 6.548, 5.029], [1.414, 7.223, 13.203], [8.363, 1.619, 7.372], [0.286, 5.98, 8.167], [7.435, 0.797, 11.433], [2.669, 10.062, 5.872], [8.276, 1.091, 12.764], [9.507, 0.617, 7.995], [7.537, 9.067, 8.627], [5.611, 6.534, 8.092], [2.092, 7.518, 5.859], [8.942, 9.605, 8.1], [4.738, 3.371, 6.225], [3.619, 8.56, 12.946], [9.798, 1.038, 9.538], [7.131, 2.637, 7.762], [1.788, 3.089, 7.284], [9.759, 5.363, 12.084], [5.706, 2.26, 6.995], [6.842, 6.506, 5.863], [2.956, 5.78, 15.011], [4.744, 8.389, 9.677], [10.381, 1.936, 10.735], [1.476, 6.327, 14.543], [5.459, 6.211, 10.829], [0.532, 5.085, 14.263], [2.388, 7.746, 10.678], [1.094, 7.006, 15.978], [3.026, 10.257, 10.298], [2.264, 0.381, 11.618], [9.417, 4.89, 10.598], [1.808, 2.898, 5.647], [3.081, 8.616, 6.507], [3.136, 3.162, 14.772], [2.071, 8.839, 22.886], [9.089, 4.107, 19.219], [5.571, 8.837, 22.882], [6.911, 6.879, 17.639], [0.273, 8.408, 19.001], [5.304, 5.031, 15.256], [3.822, 2.44, 22.448], [2.319, 2.14, 18.641], [3.878, 3.284, 19.007], [9.762, 1.584, 12.227], [2.039, 9.781, 19.33], [3.824, 3.909, 21.058], [7.324, 3.908, 21.066], [5.545, 5.486, 17.19], [2.08, 6.396, 22.831], [5.421, 2.141, 19.007], [0.321, 3.912, 21.07], [7.321, 2.435, 22.453], [0.318, 9.513, 17.31], [6.341, 8.742, 14.392], [9.071, 6.395, 22.838], [3.75, 8.588, 18.626], [0.479, 3.365, 18.776], [1.873, 0.995, 15.705], [5.641, 8.979, 19.237], [2.068, 4.704, 19.291], [2.075, 3.588, 22.878], [7.325, 1.183, 20.867], [7.485, 8.03, 19.071], [3.83, 6.437, 20.872], [0.314, 1.186, 20.872], [0.794, 4.303, 17.088], [5.574, 5.026, 21.354], [0.319, 9.158, 21.073], [7.324, 6.436, 20.876], [7.067, 4.088, 17.205], [3.82, 9.157, 21.066], [9.069, 3.586, 22.886], [7.535, 2.68, 15.576], [2.253, 5.816, 17.341], [3.823, 7.688, 22.459], [1.838, 0.474, 17.555], [0.321, 7.691, 22.466], [9.071, 5.027, 21.362], [3.563, 9.889, 17.206], [5.573, 1.143, 22.818], [7.322, 7.688, 22.462], [3.82, 1.182, 20.867], [8.278, 9.36, 16.161], [7.324, 9.155, 21.068], [5.573, 6.393, 22.832], [9.085, 0.354, 17.206], [0.32, 2.439, 22.456], [5.604, 4.743, 19.263], [5.572, 10.271, 21.349], [0.324, 6.438, 20.881], [9.069, 8.838, 22.89], [2.07, 10.274, 21.355], [5.569, 3.585, 22.879], [8.902, 5.699, 13.797], [10.535, 1.599, 17.952], [8.409, 10.212, 13.617], [9.223, 1.499, 15.574], [2.07, 1.147, 22.823], [9.07, 10.275, 21.356], [7.146, 3.09, 18.926], [2.074, 5.028, 21.356], [3.772, 4.367, 17.351], [9.068, 1.144, 22.829], [1.899, 7.333, 18.631], [9.307, 7.142, 18.681], [8.752, 4.279, 15.182], [8.648, 5.509, 17.613], [4.272, 4.799, 12.913], [0.656, 2.853, 14.92], [8.907, 9.694, 19.193], [5.753, 1.905, 15.489], [4.101, 0.666, 14.756], [7.711, 1.658, 17.696], [2.256, 5.584, 10.348], [6.117, 3.975, 11.442], [5.362, 7.028, 13.17], [7.126, 5.53, 13.08], [3.381, 2.264, 10.263], [10.155, 8.25, 15.86], [8.866, 7.658, 14.39], [4.088, 6.952, 17.486]]}, "run_times": ["melt and quench of 2 cells with the learned potential PET-MAD, 64 runs (160 atoms): 3,018 to 5,734 s each on 4 vCPUs (AMD EPYC, Intel Xeon).", "r²SCAN relaxation, 128 runs (160 atoms): 147 to 932 s each on 16 vCPUs (AMD EPYC, Intel Xeon).", "HSE06 single point, 4 runs (160 atoms): 391 to 880 s each on 16 vCPUs (AMD EPYC, Intel Xeon)."]}